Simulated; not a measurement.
{"material": "amorphous Ge₂₃Sb₂₃Te₅₄", "family": "selector and phase-change alloys", "design": {"base": "Te", "second": "Ge", "second_percent": 23, "third": "Sb", "third_percent": 23, "fourth": null, "fourth_percent": 0}, "nominal_atomic_percent": {"Ge": 23.0, "Sb": 23.0, "Te": 54.0}, "method": "One cell of this glass, which learned potentials quenched from the melt and DFT then relaxed. One cell's values scatter about the glass's. The melts were cooled under a load, which was chosen to bring six trial glasses near their measured densities. So fast a quench leaves more disorder than a real glass has, and the composition may really crystallise or unmix. VASP then calculated the cells in r²SCAN+rVV10 at one k-point, without spin. A cell counts as relaxed if no force is over 0.15 eV/Å. A learned potential proposes how the ions follow a strain or a field, and directions in which it slides are pinned. That can leave one cell's modulus a fifth too high. The moduli are Voigt's averages, an upper bound. Neighbours are counted within 0.4 Å of the sum of their covalent radii but not across four-membered rings, and their means are over the atoms. The mean bond length averages each kind of bond's median. The formation energy is from the elements' crystals and molecules, whose runs had their own cutoff and k-meshes, with no correction. The electrons' responses are plain r²SCAN's. The spectrum is of independent electrons on a finer mesh, with the empty bands raised by HSE06's shift. Tauc's line is fitted where α is 100,000 to 400,000 per cm. The index is at 1550 nm, from that spectrum alone. The index leaves out the defects' absorption, below the Tauc gap or under 0.25 eV in r²SCAN. A nearly gapless cell's index can be a fifth from the others'.", "check_against_measurements": {"summary": "Against measurements on chalcogenide films and glasses, this method's mean error, and its root-mean-square error in a change, were: density 3% low and 4% (32 cases, and 1 with no value); Young's modulus 14% low and 20% (32 cases); index 7% high and 11% (18 cases); dielectric constant κ 4% high and 24% (8 cases, and 2 with no value); Tauc gap 22% low and 29% (27 cases). Over amorphous materials of all sorts, they were 1% high and 2% for 50 bond lengths, and 1% high and 13% for 53 coordination numbers. Between like materials the Tauc gap did no better than predicting no change. There were too few cases to judge dielectric constant κ. No formation energy or thermal conductivity was compared.", "properties": {"density": {"bar": "met", "least_change_taken_as_resolved": "10%"}, "Young's modulus": {"bar": "missed, with an error in a change of 20%, against a bar of 13% and 44% for predicting no change", "least_change_taken_as_resolved": "22%"}, "refractive index": {"bar": "missed, with an error in a change of 11%, against a bar of 3.5% and 22% for predicting no change", "least_change_taken_as_resolved": "13%"}, "mean bond length": {"bar": "missed, with an error in a change of 2.7% among films, against a bar of 2% and 22% for predicting no change", "least_change_taken_as_resolved": "4%"}, "mean coordination number": {"bar": "missed, with an error in a change of 13% (15% among films), against a bar of 10% and 69% for predicting no change", "least_change_taken_as_resolved": "17%"}}, "failed": {"Tauc gap, between like materials": "an error in a change of 29%, against a bar of 9% and 24% for predicting no change"}}, "atoms_in_the_cell": {"Ge": 24, "Sb": 24, "Te": 56}, "density_g_per_cm3": 5.594, "youngs_modulus_gpa": 21.253, "mean_coordination": 2.827, "mean_bond_length_angstrom": 2.809, "formation_energy_ev_per_atom": 0.046, "bulk_modulus_gpa": 17.527, "shear_modulus_gpa": 8.187, "failures": [], "structure_from_the_learned_potential": {"cubic_cell_side_angstrom": 14.987, "positions_angstrom": {"Ge": [[1.992, 14.541, 4.719], [2.156, 9.64, 8.956], [10.481, 0.25, 1.45], [4.936, 9.325, 11.246], [0.666, 10.8, 5.226], [6.735, 5.051, 0.753], [13.627, 8.156, 6.347], [6.64, 8.87, 13.078], [9.078, 1.337, 12.974], [13.953, 2.628, 10.045], [6.392, 10.434, 3.449], [9.389, 7.197, 2.332], [8.153, 11.34, 9.832], [4.428, 13.684, 2.604], [2.181, 7.453, 3.69], [2.524, 10.947, 1.45], [13.829, 0.455, 0.027], [13.528, 0.021, 7.222], [2.431, 6.743, 1.264], [3.561, 5.254, 7.007], [6.922, 4.688, 6.273], [2.286, 1.423, 8.286], [12.773, 14.619, 4.589], [13.522, 12.087, 12.661]], "Sb": [[4.995, 1.201, 8.004], [1.818, 14.245, 9.776], [13.122, 7.285, 3.865], [12.354, 11.683, 8.788], [1.646, 9.18, 12.894], [9.947, 12.365, 13.527], [8.468, 13.976, 4.811], [14.877, 4.433, 1.573], [12.187, 3.679, 11.986], [10.505, 1.872, 5.161], [6.371, 7.155, 8.946], [12.037, 3.902, 1.692], [5.114, 13.6, 9.421], [7.675, 4.528, 11.666], [4.611, 14.227, 13.017], [0.996, 5.427, 12.936], [3.052, 4.543, 14.779], [11.891, 9.585, 0.548], [11.404, 4.573, 4.415], [4.473, 12.354, 6.825], [1.221, 14.215, 0.652], [9.906, 1.618, 9.299], [14.424, 6.8, 9.941], [7.489, 8.093, 5.228]], "Te": [[5.986, 10.159, 8.931], [4.81, 7.658, 6.433], [1.412, 3.564, 9.563], [14.899, 6.966, 0.132], [8.235, 2.288, 6.795], [5.618, 4.324, 8.731], [10.998, 13.74, 7.477], [11.061, 6.751, 0.371], [7.368, 11.496, 12.321], [2.054, 1.496, 2.281], [12.434, 2.469, 7.746], [8.746, 4.986, 3.552], [10.426, 8.911, 3.95], [12.273, 6.903, 8.123], [7.044, 12.945, 2.574], [3.331, 7.458, 10.246], [10.005, 4.381, 9.881], [14.617, 3.029, 13.563], [3.192, 11.235, 11.692], [4.421, 3.774, 4.839], [0.12, 9.242, 2.962], [7.146, 7.713, 1.144], [12.94, 10.698, 6.115], [7.517, 10.918, 5.894], [1.994, 0.18, 13.042], [7.881, 13.659, 8.692], [3.73, 10.844, 3.951], [5.234, 5.852, 2.998], [5.46, 1.746, 14.1], [14.108, 14.931, 10.21], [1.624, 12.862, 7.218], [13.507, 1.454, 2.577], [14.825, 13.12, 3.598], [8.776, 6.79, 7.384], [9.321, 10.73, 0.755], [0.448, 5.362, 4.262], [1.217, 8.155, 6.785], [5.251, 5.738, 13.491], [10.843, 13.153, 3.304], [0.18, 10.983, 14.455], [9.355, 3.8, 13.911], [5.092, 14.818, 5.499], [14.797, 9.595, 10.344], [3.663, 8.8, 0.162], [8.361, 14.561, 14.799], [7.204, 1.49, 11.175], [10.212, 9.871, 9.173], [11.751, 9.971, 12.713], [8.541, 1.406, 3.115], [11.26, 0.507, 11.833], [0.961, 1.704, 6.048], [12.54, 6.552, 12.024], [12.49, 13.079, 0.086], [4.679, 12.33, 0.187], [4.856, 1.4, 1.823], [8.31, 7.484, 11.469]]}}, "structure_relaxed_by_dft": {"cubic_cell_side_angstrom": 15.192, "positions_angstrom": {"Ge": [[1.89, 14.813, 4.348], [2.264, 9.75, 8.999], [10.668, 0.301, 1.629], [5.128, 9.479, 11.308], [0.593, 11.275, 4.893], [6.959, 4.843, 0.556], [13.789, 8.315, 6.343], [6.81, 8.931, 13.171], [9.268, 1.392, 13.325], [14.1, 2.522, 10.164], [6.237, 10.468, 3.237], [9.65, 7.144, 2.354], [8.245, 11.625, 10.073], [4.274, 13.697, 2.67], [2.296, 7.73, 3.756], [2.324, 11.051, 1.676], [13.985, 0.553, 15.006], [13.816, 15.108, 7.121], [2.634, 7.069, 1.247], [3.717, 5.275, 7.369], [6.937, 4.358, 6.513], [2.011, 1.377, 8.134], [11.812, 14.957, 5.482], [13.562, 12.292, 12.86]], "Sb": [[4.739, 1.325, 7.722], [1.644, 14.458, 9.766], [13.159, 7.368, 3.858], [12.593, 11.984, 8.605], [1.801, 9.518, 12.975], [10.074, 12.529, 13.814], [8.327, 13.906, 4.711], [0.171, 4.611, 1.541], [12.549, 3.715, 12.131], [10.292, 2.049, 5.399], [6.653, 7.246, 9.102], [12.593, 3.907, 1.687], [4.903, 14.157, 9.714], [8.108, 4.651, 11.835], [4.973, 14.784, 13.372], [1.199, 5.557, 13.124], [3.247, 4.787, 15.065], [12.099, 9.695, 0.624], [12.129, 4.718, 4.417], [4.181, 12.436, 7.421], [1.298, 14.548, 0.259], [9.915, 1.483, 9.639], [14.764, 7.034, 9.85], [7.5, 8.018, 5.291]], "Te": [[6.295, 10.219, 9.003], [4.912, 7.68, 6.615], [1.248, 3.518, 9.46], [0.092, 7.125, 0.089], [8.059, 1.866, 7.146], [5.771, 4.313, 9.013], [10.583, 13.587, 7.4], [11.151, 7.008, 0.229], [7.441, 11.63, 12.59], [1.865, 1.559, 2.251], [12.512, 2.208, 8.011], [9.407, 4.916, 3.629], [10.548, 8.916, 4.006], [12.427, 7.393, 8.366], [6.931, 13.025, 2.399], [3.436, 7.63, 10.477], [10.253, 4.321, 9.927], [14.964, 3.174, 13.705], [3.412, 11.445, 11.681], [4.465, 3.568, 5.375], [0.368, 9.447, 2.794], [7.244, 7.516, 1.29], [13.093, 10.863, 5.971], [7.421, 10.858, 5.653], [2.362, 0.546, 13.06], [7.618, 13.883, 8.87], [3.716, 10.96, 4.086], [5.615, 5.798, 2.877], [5.742, 1.921, 14.946], [14.331, 15.129, 10.79], [1.312, 12.821, 7.416], [13.667, 1.365, 2.467], [15.115, 13.311, 3.258], [8.949, 7.01, 7.45], [9.551, 10.923, 0.923], [0.535, 5.586, 4.198], [1.135, 8.069, 6.949], [5.431, 5.782, 13.602], [10.937, 13.383, 3.432], [0.424, 11.539, 14.423], [9.657, 3.866, 14.21], [5.088, 14.538, 5.681], [15.107, 9.802, 10.43], [3.762, 9.184, 0.155], [8.538, 14.764, 15.092], [7.404, 1.617, 11.525], [10.459, 10.258, 9.436], [11.96, 10.066, 13.023], [8.544, 1.275, 3.313], [11.325, 0.442, 12.098], [0.516, 1.521, 5.928], [13.023, 6.526, 12.092], [12.661, 13.322, 0.091], [4.554, 12.707, 0.033], [4.775, 1.33, 2.249], [8.637, 7.644, 11.543]]}}, "run_times": ["melt and quench on a learned NEP in LAMMPS, and an anneal on PET-MAD-S 1.6, 6 runs (96 to 104 atoms): 1,016 to 1,507 s each on 4 vCPUs (AMD EPYC).", "r²SCAN+rVV10 relaxation in VASP, 6 runs (96 to 104 atoms): 770 to 2,174 s each on 16 vCPUs (AMD EPYC, Intel Xeon).", "r²SCAN response to a field in VASP, 3 runs (96 to 104 atoms): 3,242 to 3,846 s each on 16 vCPUs (AMD EPYC, Intel Xeon).", "r²SCAN+rVV10 force constants in VASP, 3 runs (96 to 104 atoms): 461 to 1,233 s each on 16 vCPUs (AMD EPYC).", "r²SCAN+rVV10 elastic constants in VASP, 6 runs (96 to 104 atoms): 755 to 1,871 s each on 16 vCPUs (AMD EPYC, Intel Xeon).", "HSE06 levels in VASP, 4 runs (96 to 104 atoms): 124 to 235 s each on 16 vCPUs (AMD EPYC, Intel Xeon).", "r²SCAN optical spectrum in VASP, 4 runs (96 to 104 atoms): 551 to 1,123 s each on 16 vCPUs (AMD EPYC).", "r²SCAN response to a field in VASP, with no result: 47 s on 16 vCPUs (Intel Xeon)."]}